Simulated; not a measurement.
{"formula": "CsBeScTe3", "space_group": "Cmcm", "property": "relaxed structure and formation energy", "method": {"name": "r²SCAN+rVV10", "program": "dft"}, "notes": ["A learned potential took the relaxation's first steps, and DFT finished it. No distortion of lower symmetry was looked for, except any that an order of spins or orbitals brings, so the crystal may be unstable against one.", "The values with spin–orbit coupling rest on a further run, with no atom moved. All the others leave it out.", "The hull is built from a list of measured and predicted phases of these elements, in the same method. Most of those were relaxed by a learned potential and then loosely by DFT, which in a few left the potential's cell as it was.", "In our tests the cohesive energies of 22 transition metals missed by 0.4 eV per atom on average, and a compound carries its elements' errors in proportion.", "A label such as Te1 counts that element's sites, in the structure's order.", "The formation energy is relative to bcc Cs, hcp Be, hcp Sc (ferromagnetic in r²SCAN+rVV10, unlike the real metal; the moments lower that metal by about 40 meV per Sc atom) and trigonal Te.", "Our list of phases has no other structure of this formula, so none was compared.", "Without spin–orbit coupling, a narrow gap in r²SCAN+rVV10 of a compound of Sb, Te, Hg or Tl can be too wide as well as too narrow.", "With spin–orbit coupling a gap in r²SCAN+rVV10 is usually too narrow, so it needn't be nearer the real one than the gap without."], "values": {"formation_energy_eV_per_atom": -1.155, "energy_above_hull_meV_per_atom": 0, "cohesive_energy_eV_per_atom": 3.89, "band_gap_eV": 1.18, "gap_is_direct": false, "least_direct_gap_eV": 1.21, "density_g_per_cm3": 4.89, "volume_Å3_per_atom": 32.23, "magnetic_order": "none", "formation_energy_with_spin_orbit_eV_per_atom": -1.146, "band_gap_with_spin_orbit_eV": 0.97, "least_direct_gap_with_spin_orbit_eV": 1.01, "dimensions_of_bonding": 3, "is_polar": false, "nearest_neighbours_Å": {"Be–Te": 2.46, "Sc–Te": 2.91, "Cs–Te": 3.79}, "neighbours": {"Cs": "8 Te (2 at 3.79, 4 at 3.80 and 2 at 4.06 Å)", "Be": "4 Te (2 at 2.46 and 2 at 2.57 Å) [BeTe₄ tetrahedron, angles 108 to 116°]", "Sc": "6 Te (2 at 2.91 and 4 at 2.92 Å) [ScTe₆ octahedron]", "Te1": "2 Be at 2.57 Å (108° apart), 2 Sc at 2.91 Å and 2 Cs at 3.79 Å", "Te2": "1 Be at 2.46 Å, 2 Sc at 2.92 Å and 3 Cs (2 at 3.80 and 1 at 4.06 Å)"}, "shortest_distances_of_other_pairs_Å": {"Be–Sc": 3.52}, "lowest_mixture_of_other_formulas": [{"formula": "CsScTe2", "space_group": "P6_3/mmc", "share_of_atoms": 0.667, "formation_energy_eV_per_atom": -1.485, "structure_is_from": "Alexandria"}, {"formula": "BeTe", "space_group": "F-43m", "share_of_atoms": 0.333, "formation_energy_eV_per_atom": -0.461, "structure_is_from": "the Materials Project"}], "energy_above_that_mixture_meV_per_atom": -11}, "structure": {"cell": {"a": 4.149, "b": 16.803, "c": 11.096}, "sites": [["Cs", "4c", 0, 0.2588, 0.25], ["Be", "4c", 0, 0.5378, 0.25], ["Sc", "4a", 0, 0, 0], ["Te", "4c", 0, 0.9478, 0.25], ["Te", "8f", 0, 0.3847, 0.5621]], "relaxed_in": "r²SCAN+rVV10", "before_relaxation": {"source": "a calculated one from the Open Quantum Materials Database", "space_group": "Cmcm", "cell": {"a": 4.169, "b": 17.245, "c": 11.167}, "sites": [["Cs", "4c", 0, 0.2575, 0.25], ["Be", "4c", 0, 0.5352, 0.25], ["Sc", "4a", 0, 0, 0], ["Te", "4c", 0, 0.9477, 0.25], ["Te", "8f", 0, 0.3876, 0.5644]]}}, "notes_on_the_results": {"notes": ["Through its 4 Te, Be shares edges with 4 Sc, and corners with 2 Be (Be–Te–Be 108°). Through its 6 Te, Sc shares edges with 4 Be and 2 Sc, and corners with 2 Sc (Sc–Te–Sc 145°). That count leaves out Cs.", "The relaxed crystal is itself among the listed phases, one from OQMD.", "No moments survive from a start with parallel spins.", "The band gap is indirect, from Γ to the zone-boundary point k = (0, 1, 0). The least direct gap lies at Γ. Here k is in the reciprocal axes of the conventional cell."], "on_the_method": {"known_error": "On compounds with a large volume per atom in our tests, it missed measured formation enthalpies by 0.06 eV per atom and volumes by 1.7% on average. Its competing phases and elements may have used any of our builds. Put on one zero, their energies agreed within 0.13 meV per atom in nine of ten, but about one magnetic run in fifty ended in another state."}}, "run_times": {"relaxation_and_ground_state": ["The learned potential PET-MAD, first guess at the structure, which DFT may not use (12 atoms): 12 s on 4 vCPUs (AMD EPYC).", "r²SCAN+rVV10 single point, 3 runs (12 atoms): from 10 s (20 k-points) to 35 s (120 k-points) on 4 vCPUs (Intel Xeon), summing to 68 s.", "r²SCAN+rVV10 relaxation (12 atoms, 24 k-points, 5 steps): 17 s on 4 vCPUs (AMD EPYC).", "r²SCAN+rVV10 single point with band energies (12 atoms, 24 k-points, bands at 49 k-points): 9 s on 16 vCPUs (AMD EPYC).", "r²SCAN+rVV10 single point with band energies (12 atoms, 24 k-points, bands at 8 k-points): 9 s on 4 vCPUs (AMD EPYC).", "r²SCAN+rVV10+SOC single point with band energies, 2 runs (12 atoms, 20 k-points): 12 s (with a search for the band edges over many further k-points) and 17 s (bands at 9 k-points) on 16 vCPUs.", "Together these used 17 vCPU-minutes."]}}